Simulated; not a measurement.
{"formula": "MgIn2Bi", "space_group": "P4/mmm", "property": "orbital make-up of the electronic states", "method": {"name": "r²SCAN+rVV10, with Löwdin's projections of the states", "program": "our DFT code", "known_error": "In our tests on 61 crystals, our DFT code and VASP agreed within 0.05 eV on a centre and 1 point on a share nine times in ten, but another choice of orbitals often changes a share by 10 to 60% of itself, and typically moves a centre by 0.1 eV, or by 0.3 for an early metal's d and 0.7 for a metal's p."}, "notes": ["Our DFT code projects the states on free atoms' orbitals, made orthogonal by Löwdin's method, and our own script averages over energy, so counts and shares are approximate.", "A shell's centre is the mean energy of the middle 80% of its filled states, over all its element's atoms, and its marks are the means around their 10% and 90% points. Its count includes its share of the bonds, so a formally empty shell has one too.", "Energies are from the Fermi level, and states are counted down to −17 eV. A shell may have gaps between its marks, so its centre is a mean and needn't be a level. Weight in a distant band can pull a mark far out, and the centre too.", "Densities of states are of both spins, and are converged to about 5%, except beside narrow peaks and in dips. Those at the Fermi level are averaged over about 0.1 eV, so beside a steep edge they take in its tail.", "The rest of the states lies in shells that aren't named, such as most elements' outer s, or in no orbital, as between the atoms. Most metals' empty p shells aren't projected on, so their neighbours' counts and shares take in part of that weight.", "These states are calculated without spin–orbit coupling, which would split Bi 6p and In 5p."], "values": {"filled_shells": {"In 5s": {"electrons_per_atom": 1.4, "centre_eV": -4.83, "lower_mark_eV": -7.9, "upper_mark_eV": -0.9}, "In 5p": {"electrons_per_atom": 2.0, "centre_eV": null, "lower_mark_eV": null, "upper_mark_eV": -0.8}, "Bi 6s": {"electrons_per_atom": 1.8, "centre_eV": -10.88, "lower_mark_eV": -11.9, "upper_mark_eV": -4.8}, "Bi 6p": {"electrons_per_atom": 3.6, "centre_eV": -2.8, "lower_mark_eV": -6.1, "upper_mark_eV": -0.7}}, "states_at_the_fermi_level_per_eV_per_atom": 0.36, "mean_states_per_eV_per_atom_in_ranges_from_the_fermi_level": {"−1.5 to 0 eV": 0.42, "−0.3 to 0 eV": 0.37, "0 to 0.3 eV": 0.38, "0 to 1.5 eV": 0.44}, "shares_at_the_fermi_level_percent": {"In 5p": 41, "Bi 6p": 26, "In 5s": 15, "Bi 6s": 3, "the rest": 15}, "states_at_the_fermi_level_per_eV_per_atom_of_its_element": {"In 5s": 0.11, "In 5p": 0.3, "Bi 6s": 0.037, "Bi 6p": 0.37}}, "structure": {"cell": {"a": 4.409, "c": 5.389}, "sites": [["Mg", "1a", 0, 0, 0], ["In", "2e", 0, 0.5, 0.5], ["Bi", "1c", 0.5, 0.5, 0]], "relaxed_in": "r²SCAN+rVV10", "starting_structure": "a calculated one from the Alexandria database"}, "ground_state": {"method": "r²SCAN+rVV10", "program": "our DFT code", "energy_above_hull_meV_per_atom": 92, "magnetic_order": "none"}, "notes_on_the_results": {"notes": ["Part of In 5p lies far down, among the s bands, which pull its lower mark down to −9.1 eV, and can pull its centre too, which comes out at −3.62 eV, so neither is given as a value.", "Within 1.5 eV of the Fermi level the density of states, per eV and atom and averaged over about 0.1 eV, is highest (0.50) at the upper end of that range. Within 1.5 eV of the Fermi level it is lowest (0.35) at −0.35 eV."]}, "run_times": {"this_property": ["Our DFT code, r²SCAN+rVV10 single point with density of states (4 atoms, 448 k-points, 2,700-point k-mesh for the density of states): 22 s on 4 vCPUs (AMD EPYC)."]}}